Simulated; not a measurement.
{"formula": "Cs2InTiI6", "space_group": "C2/m", "property": "orbital make-up of the electronic states", "method": {"name": "r²SCAN+U+rVV10 (U = 1.4 eV on Ti), with Löwdin's projections of the states", "program": "our DFT code", "known_error": "In our tests on eleven compounds of Cr to Ni, VASP's U, which acts on other orbitals than our DFT code's, gave the d states 1 to 9 points more of the valence edge, in one made the lowest empty state another band's, and moved the d states' centre up by up to 0.4 eV and the anion's p down by up to 0.6 in the five where those were compared, while another choice of orbitals often changes a share by 10 to 60% of itself."}, "notes": ["Our DFT code projects the states on free atoms' orbitals, made orthogonal by Löwdin's method, and our own script averages over energy, so counts and shares are approximate.", "A shell's centre is the mean energy of the middle 80% of its filled states, over all its element's atoms, and its marks are the means around their 10% and 90% points. Its count includes its share of the bonds, so a formally empty shell has one too.", "Energies are from the valence-band top, and states are counted down to −17 eV. A shell may have gaps between its marks, so its centre is a mean and needn't be a level. Weight in a distant band can pull a mark far out, and the centre too.", "The U lowers the filled states of the shell that it acts on and raises the empty ones, so these figures depend on its size.", "The shares of the highest filled and the lowest empty state are means over any states that are degenerate with them. Those within 0.3 eV can differ, since a flatter band nearby can outweigh that state.", "The rest of the states lies in shells that aren't named, such as most elements' outer s, or in no orbital, as between the atoms. Most metals' empty p shells aren't projected on, so their neighbours' counts and shares take in part of that weight.", "The empty d shell of Cs isn't projected on, so the other atoms' shares take in part of that weight.", "These states are calculated without spin–orbit coupling, which would split Cs 5p, I 5p and In 5p.", "The remaining notes are on the crystal's structure and ground state.", "The crystal's structure is within 0.1 Å of space group I4/m.", "In our tests on five chlorides and bromides, the gap in r²SCAN with a U was up to 1.5 eV too narrow.", "r²SCAN+U+rVV10 can choose the wrong magnetic order, or give one to a crystal that really has none.", "A U can give moments to a compound with one d electron that really has none, as it does the metal SrVO₃, and VO₂, whose ions really pair.", "With a U, an order of the d orbitals can distort a crystal far more than it really does."], "caution": "The crystal's structure or ground state is in some doubt; see the notes after the results.", "structure": {"cell": {"a": 11.883, "b": 12.339, "c": 8.4, "beta": 134.82}, "sites": [["Cs", "4g", 0, 0.2501, 0], ["In", "2c", 0, 0, 0.5], ["Ti", "2d", 0, 0.5, 0.5], ["I", "4h", 0, 0.2671, 0.5], ["I", "4i", 0.219, 0, 0.4014], ["I", "4i", 0.3162, 0, 0.0356]], "relaxed_in": "r²SCAN+U+rVV10 (U = 1.4 eV on Ti)", "starting_structure": "a calculated one from the Open Quantum Materials Database"}, "values": {"filled_shells": {"Cs 5p": {"electrons_per_atom": 6.0, "centre_eV": -8.23, "lower_mark_eV": -8.3, "upper_mark_eV": -8.2}, "In 5s": {"electrons_per_atom": 1.9, "centre_eV": -2.84, "lower_mark_eV": -5.4, "upper_mark_eV": -0.2}, "In 5p": {"electrons_per_atom": 1.1, "centre_eV": null, "lower_mark_eV": null, "upper_mark_eV": -1.8}, "Ti 3d": {"electrons_per_atom": 2.5, "centre_eV": -1.95, "lower_mark_eV": -4.4, "upper_mark_eV": -0.5}, "I 5p": {"electrons_per_atom": 5.5, "centre_eV": -2.14, "lower_mark_eV": -3.6, "upper_mark_eV": -1.1}}, "shares_within_0.3_eV_of_the_valence_band_top_percent": {"I 5p": 49, "In 5s": 37, "Ti 3d": 8, "the rest": 5}, "shares_within_0.3_eV_of_the_conduction_band_bottom_percent": {"Ti 3d": 83, "I 5p": 11, "In 5p": 2, "In 5s": 1, "the rest": 3}, "shares_of_the_highest_filled_state_percent": {"I 5p": 52, "In 5s": 43, "the rest": 5}, "shares_of_the_lowest_empty_state_percent": {"Ti 3d": 82, "I 5p": 10, "In 5p": 4, "the rest": 3}}, "ground_state": {"method": "r²SCAN+U+rVV10", "program": "our DFT code", "energy_above_hull_meV_per_atom": 38, "magnetic_order": "antiferromagnetic"}, "notes_on_the_results": {"notes": ["Part of In 5p lies far down, among the s bands, which pull its lower mark down to −12.4 eV, and can pull its centre too, which comes out at −4.91 eV, so neither is given as a value.", "The highest energy at which Cs 5p holds most of the states is −8.17 eV, and the next band begins 2.70 eV above that.", "The remaining notes are on the crystal's structure and ground state.", "The crystal's relaxation began in space group Fm-3m with 10 atoms in the primitive cell, and didn't keep that symmetry.", "The electrons with a U may settle in several states, and this is the lowest that a search found in this cell."]}, "run_times": {"this_property": ["Our DFT code, r²SCAN+U+rVV10 single point with density of states (20 atoms, 48 k-points, 256-point k-mesh for the density of states, spin-polarised): 6.8 min on 16 vCPUs (Intel Xeon)."]}}